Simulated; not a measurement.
{"formula": "ScRh4ZnAl2", "space_group": "P4/mmm", "property": "relaxed structure and formation energy", "method": {"name": "r²SCAN", "program": "dft", "known_error": "On alloys and other crystals with few anions or none in our tests, it missed measured formation enthalpies by 0.05 eV per atom and volumes by 1.5% on average. Its competing phases and elements may have used any of our builds. Put on one zero, their energies agreed within 0.13 meV per atom in nine of ten, but about one magnetic run in fifty ended in another state."}, "notes": ["A learned potential took the relaxation's first steps, and DFT finished it. No distortion of lower symmetry was looked for, except any that an order of spins or orbitals brings, so the crystal may be unstable against one.", "The hull is built from a list of measured and predicted phases of these elements, in the same method. Most of those were relaxed by a learned potential and then loosely by DFT, which in a few left the potential's cell as it was.", "In our tests the cohesive energies of 22 transition metals missed by 0.4 eV per atom on average, and a compound carries its elements' errors in proportion.", "The states at the Fermi level are averaged over about 0.1 eV.", "A label such as Al1 counts that element's sites, in the structure's order.", "The formation energy is relative to hcp Sc (ferromagnetic in r²SCAN, unlike the real metal; the moments lower that metal by about 40 meV per Sc atom), fcc Rh, hcp Zn and fcc Al.", "Our list of phases has no other structure of this formula, so none was compared."], "structure": {"cell": {"a": 4.284, "c": 6.088}, "sites": [["Sc", "1a", 0, 0, 0], ["Rh", "4i", 0, 0.5, 0.2585], ["Zn", "1d", 0.5, 0.5, 0.5], ["Al", "1b", 0, 0, 0.5], ["Al", "1c", 0.5, 0.5, 0]], "relaxed_in": "r²SCAN", "before_relaxation": {"source": "a calculated one from the Open Quantum Materials Database", "space_group": "P4/mmm", "cell": {"a": 4.32, "c": 6.147}, "sites": [["Sc", "1a", 0, 0, 0], ["Rh", "4i", 0, 0.5, 0.2589], ["Zn", "1d", 0.5, 0.5, 0.5], ["Al", "1b", 0, 0, 0.5], ["Al", "1c", 0.5, 0.5, 0]]}}, "values": {"formation_energy_eV_per_atom": -1.022, "energy_above_hull_meV_per_atom": 0, "cohesive_energy_eV_per_atom": 5.33, "band_gap_eV": 0.0, "states_at_fermi_level_per_eV_per_atom": 0.18, "unenhanced_sommerfeld_coefficient_mJ_per_K2_per_mol_of_atoms": 0.42, "density_g_per_cm3": 8.56, "volume_Å3_per_atom": 13.96, "magnetic_order": "none", "dimensions_of_bonding": 3, "is_polar": false, "nearest_neighbours_Å": {"Rh–Al": 2.6, "Rh–Zn": 2.6, "Sc–Rh": 2.66}, "neighbours": {"Sc": "8 Rh at 2.66 Å and 6 Al (4 at 3.03 and 2 at 3.04 Å)", "Rh": "2 Zn at 2.60 Å, 4 Al (2 at 2.60 and 2 at 2.66 Å), 2 Sc at 2.66 Å and 5 Rh (1 at 2.94 and 4 at 3.03 Å)", "Zn": "8 Rh at 2.60 Å and 6 Al (4 at 3.03 and 2 at 3.04 Å)", "Al1": "8 Rh at 2.60 Å, 4 Zn at 3.03 Å and 2 Sc at 3.04 Å", "Al2": "8 Rh at 2.66 Å, 4 Sc at 3.03 Å and 2 Zn at 3.04 Å"}, "lowest_mixture_of_other_formulas": [{"formula": "Rh4ZnAl3", "space_group": "I4/mmm", "share_of_atoms": 0.5, "formation_energy_eV_per_atom": -1.037, "structure_is_by_analogy": true}, {"formula": "Sc2Rh4ZnAl", "space_group": "P4/mmm", "share_of_atoms": 0.5, "formation_energy_eV_per_atom": -1.003, "structure_is_from": "OQMD"}], "energy_above_that_mixture_meV_per_atom": -2}, "notes_on_the_results": {"notes": ["No lower state came from starting with parallel spins."]}, "run_times": {"relaxation_and_ground_state": ["The learned potential PET-MAD, first guess at the structure, which DFT may not use (8 atoms): 14 s on 4 vCPUs (AMD EPYC).", "r²SCAN single point, 5 runs (8 atoms): from 7 s (96 k-points, spin-polarised) to 12 s (768 k-points) on 4 vCPUs (AMD EPYC), summing to 46 s.", "r²SCAN relaxation (8 atoms, 360 k-points, 5 steps): 14 s on 4 vCPUs (AMD EPYC).", "r²SCAN single point with band energies (8 atoms, 392 k-points, bands at 193 k-points): 13 s on 4 vCPUs (AMD EPYC).", "Together these used 5.8 vCPU-minutes."]}}